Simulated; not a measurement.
{"formula": "KAlTe2", "space_group": "I4/mcm", "property": "Seebeck coefficient against doping and temperature", "of": {"carriers": "electrons"}, "method": {"name": "Boltzmann equation at a constant relaxation time, on HSE06's bands with spin–orbit coupling, as our own script fitted them to its levels and r²SCAN's", "program": "The DFT code and BoltzTraP2 26.3.1", "known_error": "In our only tests with gaps over 1 eV in r²SCAN, on three oxides and TiCoSb, whose gaps reach 2.2 eV, it fell short of all 14 measured coefficients, typically by a third."}, "notes": ["BoltzTraP2 interpolated the bands from 156 k-points that symmetry leaves distinct, and misses further points near the edges by about 1 meV.", "Each mass is that of one parabolic band with as many electrons and the same conductivity or Seebeck coefficient.", "The values without an axis are for grains of all orientations side by side.", "While one sign of carrier conducts, the coefficient depends on how the relaxation time changes with energy, and not on its length. The second set of values has scattering in proportion to the density of states, which in doped crystals missed measurements by more, nearly always falling short, and sometimes had the wrong sign.", "Doping only moves the Fermi level in the static crystal's bands, which is crude at 10²¹ per cm³. Phonon drag and polarons are left out, and whether the crystal can be so doped or so heated isn't calculated.", "The remaining notes are on the crystal's structure and ground state.", "The gap in r²SCAN+rVV10 is typically 20 to 30% too narrow, by our tests.", "With spin–orbit coupling a gap in r²SCAN+rVV10 is usually too narrow, so it needn't be nearer the real one than the gap without."], "caution": "Some of these results are doubtful; see the notes after them.", "values": {"net_doping_per_cm3": [1e+18, 1e+19, 1e+20, 1e+21], "seebeck_coefficient_microvolt_per_K": {"300 K": [-352, -168, -53, null], "600 K": [-451, -259, -115, null], "900 K": [-528, -334, -175, -87]}, "seebeck_coefficient_with_scattering_by_density_of_states_microvolt_per_K": {"300 K": [-302, -125, -19, null], "600 K": [-391, -200, -43, null], "900 K": [-443, -249, -75, 18]}, "seebeck_coefficient_by_axis_microvolt_per_K": {"a": {"300 K": [-352, -168, -49, null], "600 K": [-447, -255, -107, null], "900 K": [-519, -325, -165, -83]}, "c": {"300 K": [-352, -168, -59, null], "600 K": [-458, -267, -127, null], "900 K": [-541, -347, -188, -92]}}, "conductivity_over_relaxation_time_1e18_per_ohm_m_s": {"300 K": [0.082, 0.81, 7.5, null], "600 K": [0.078, 0.78, 7.3, null], "900 K": [0.073, 0.73, 6.7, 45]}, "conductivity_over_relaxation_time_by_axis_1e18_per_ohm_m_s": {"a": {"300 K": [0.076, 0.75, 6.7, null], "600 K": [0.072, 0.71, 6.3, null], "900 K": [0.065, 0.64, 5.7, 35]}, "c": {"300 K": [0.094, 0.92, 9.1, null], "600 K": [0.091, 0.91, 9.1, null], "900 K": [0.089, 0.89, 8.7, 64]}}, "fermi_level_above_the_conduction_band_bottom_eV": {"300 K": [-0.04, 0.04, 0.21, null], "600 K": [-0.14, -0.01, 0.19, null], "900 K": [-0.26, -0.08, 0.15, 0.48]}, "conductivity_mass_in_electron_masses": {"300 K": [0.34, 0.35, 0.38, null], "600 K": [0.36, 0.36, 0.39, null], "900 K": [0.39, 0.39, 0.42, 0.63]}, "seebeck_mass_in_electron_masses": {"300 K": [0.33, 0.34, 0.39, null], "600 K": [0.36, 0.37, 0.46, null], "900 K": [0.43, 0.44, 0.55, 1.0]}, "highest_power_factor_over_relaxation_time_1e10_W_per_m_K2_s": {"300 K": 7.4, "600 K": 22, "900 K": 35}, "doping_at_that_power_factor_per_cm3": {"300 K": 7e+20, "600 K": 9e+20, "900 K": 7e+20}, "seebeck_coefficient_at_that_power_factor_microvolt_per_K": {"300 K": -42, "600 K": -70, "900 K": -101}, "with_a_coefficient_of_at_least_100_microvolt_per_K": {"highest_power_factor_over_relaxation_time_1e10_W_per_m_K2_s": {"300 K": 2.4, "600 K": 12}, "doping_at_that_power_factor_per_cm3": {"300 K": 2e+19, "600 K": 2e+20}, "seebeck_coefficient_at_that_power_factor_microvolt_per_K": {"300 K": -127, "600 K": -101}}, "gap_of_these_bands_eV": 2.26}, "structure": {"cell": {"a": 8.559, "c": 6.927}, "sites": [["K", "4a", 0, 0, 0.25], ["Al", "4b", 0, 0.5, 0.25], ["Te", "8h", 0.1654, 0.6654, 0]], "relaxed_in": "r²SCAN+rVV10", "starting_structure": "a calculated one from the Materials Project"}, "ground_state": {"method": "r²SCAN+rVV10", "program": "dft", "energy_above_hull_meV_per_atom": 0, "magnetic_order": "none"}, "notes_on_the_results": {"notes": ["The bands are r²SCAN's, corrected by a fit to HSE06's own levels at 36 k-points. Near the edges the fit misses a point that is left out of it by about 1 meV, on average.", "The bands have a gap of 2.26 eV, against a gap of 1.96 eV in r²SCAN with spin–orbit coupling.", "Within 0.3 eV of their bottom, the conduction bands have minima at the zone-boundary point k = (1, 0, 0) (one valley) and at a point near k = (0.01, 0, 0.57) (2 valleys, 0.28 eV higher). Here k is in the reciprocal axes of the conventional cell. Valleys with a barrier of under 15 meV between them count as one.", "A null Seebeck coefficient at one doping is where the Fermi level would lie over 0.5 eV beyond the gap, which wasn't calculated.", "The highest power factor is sought among the dopings of 10¹⁷ to 10²¹ per cm³ that give the coefficient the carriers' own sign, and leave the Fermi level within 0.5 eV of the gap. At 300 K it is still rising at one of those limits. At 300 and 600 K its coefficient is under 100 μV/K in size, so the carriers' own conduction of heat would leave a poor thermoelectric."]}, "run_times": {"this_property": ["r²SCAN single point, 2 runs (8 atoms): 5 s (32 k-points) and 9 s (192 k-points) on 4 vCPUs (AMD EPYC).", "r²SCAN single point with band energies, 2 runs (8 atoms, 32 k-points): 7 s (bands at 12 k-points) and 9 s (bands at 36 k-points) on 4 vCPUs (AMD EPYC).", "r²SCAN+SOC single point with band energies, 3 runs (8 atoms, 32 k-points): from 11 s (bands at 27 k-points) to 18 s (bands at 95 k-points) on 16 vCPUs (AMD EPYC), summing to 44 s.", "r²SCAN+SOC single point with band energies, 3 runs (8 atoms, 32 k-points): from 9 s (bands at 6 k-points) to 17 s (bands at 8 k-points) on 4 vCPUs, summing to 37 s.", "Gaussian-process model of a hybrid's correction to the bands, 3 runs: 1 s each on 4 vCPUs (AMD EPYC), summing to 3 s.", "HSE06+SOC single point with band energies, 2 runs (8 atoms, 3×3×3 k-mesh, light settings): 96 s (bands at 12 k-points) and 1.7 min (bands at 18 k-points) on 16 vCPUs (AMD EPYC).", "BoltzTraP2, band interpolation and Boltzmann transport (8 atoms, 7 bands, 156 irreducible k-points): 5 s on 4 vCPUs (AMD EPYC).", "BoltzTraP2, band interpolation and search for valleys (8 atoms, 7 bands, 156 irreducible k-points): 3 s on 4 vCPUs (AMD EPYC).", "Together these used 69 vCPU-minutes."]}}